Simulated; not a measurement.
{"formula": "K3Ac3US8", "space_group": "R-3m", "property": "magnetic ground state among collinear orders", "method": {"name": "r²SCAN+rVV10", "program": "dft", "known_error": "On compounds of Ce, Yb and the actinides in our tests, it told rightly whether a magnet has a net moment or is an antiferromagnet in 29 of 41, and gave moments to 30 of 43 that have no magnetic order."}, "notes": ["The moments are spins alone, and a site's is that within a sphere whose radius is about 0.4 of its atom's shortest bond.", "The values with spin–orbit coupling rest on a further run, with no atom moved and the spins started along c. All the others leave it out. A small change in an actinide's spin doesn't show that the coupling matters little.", "A partly filled 5f shell has several states in r²SCAN, and a calculation can end in one that is up to 0.1 eV per atom above the lowest, with another gap and another ranking of the magnetic orders.", "The moments on uranium are the spins alone, without the orbital moment, which opposes the spin and is usually as large or larger. The real moments on uranium, and their order, may be quite different, or they may vanish.", "The fillings of the 5f orbitals in these states weren't compared, so some of the difference between them may not be a coupling of the spins.", "r²SCAN puts the filled 5f levels of uranium too high and the empty ones too low, so the real gap may be much wider than r²SCAN's."], "caution": "Some of these results are doubtful; see the notes after them.", "structure": {"cell": {"a": 8.691, "c": 21.882}, "sites": [["K", "9d", 0.5, 0, 0.5], ["Ac", "9e", 0.5, 0, 0], ["U", "3a", 0, 0, 0], ["S", "6c", 0, 0, 0.2602], ["S", "18h", 0.1538, 0.8462, 0.0675]], "relaxed_in": "r²SCAN+rVV10", "starting_structure": "a calculated one from the Alexandria database"}, "values": {"magnetic_order": "antiferromagnetic", "kind_of_order_is_decided_in_this_method": false, "net_moment_μB_per_formula_unit": 0.0, "site_moments_μB": {"U": [1.92, -1.92]}, "with_spin_orbit": {"sizes_of_spin_moments_μB": {"U": 1.79}}, "without_it_on_the_same_k_points": {"sizes_of_spin_moments_μB": {"U": 1.92}}, "list_of_orders_from_another_structure_or_filling": [{"order": "the ground state's order (spins opposed in half of the U–U pairs at 8.68 Å and none at 8.85 Å)", "energy_meV_per_magnetic_atom": -18.4}, {"order": "spins opposed in none of the U–U pairs at 8.68 Å and all at 8.85 Å", "energy_meV_per_magnetic_atom": 0.0}, {"order": "parallel spins", "energy_meV_per_magnetic_atom": 0}, {"order": "spins opposed in all of the U–U pairs at 8.68 Å and all at 8.85 Å", "energy_meV_per_magnetic_atom": 1.1}]}, "ground_state": {"method": "r²SCAN+rVV10", "program": "dft", "energy_above_hull_meV_per_atom": 54}, "notes_on_the_results": {"notes": ["Its opposed spins lie so far apart that its lead over parallel ones probably comes from another filling of the orbitals, and not from their coupling, so the kind of order isn't decided.", "By their coarse meshes of k-points, the list's energies can be several meV off.", "The runs in the list of orders had another structure, spin state or filling of the orbitals than the ground state, so their energies don't measure the coupling of its spins.", "Spins are opposed in 2/3 of the U–U pairs at 8.69 Å and in 1/3 at 8.85 Å. The spins form alternating (101) layers, 7.1 Å apart. With its spins parallel, the net moment is 2.00 μB per formula unit, which counts the spin outside the spheres too.", "This is the lowest state found from 12 collinear starts. The list's distances and energies, per U, are from rougher runs with fewer k-points, on one structure close to the final one. With the two compared states relaxed and with the full k-points, this state lies 24 meV per U below parallel spins. The list leaves out further states, from +1.1 up.", "Parallel spins gain 137 meV per U on leaving the crystal's symmetry, under which the electrons share a degenerate level's orbitals equally. That comes from filling some of those orbitals rather than others, together with the distortion, and mostly from the filling if the atoms hardly move. The comparison of the orders allows for it.", "Spin–orbit coupling, which the search of orders leaves out, splits an f shell's levels by itself, so the real crystal may gain nothing by distorting."]}}